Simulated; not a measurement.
{"formula": "YMg2Au2", "space_group": "P2_1/m", "property": "orbital make-up of the electronic states", "method": {"name": "r²SCAN, with Löwdin's projections of the states", "program": "our DFT code", "known_error": "In our tests on 61 crystals, our DFT code and VASP agreed within 0.05 eV on a centre and 1 point on a share nine times in ten, but another choice of orbitals often changes a share by 10 to 60% of itself, and typically moves a centre by 0.1 eV, or by 0.3 for an early metal's d and 0.7 for a metal's p."}, "notes": ["Our DFT code projects the states on free atoms' orbitals, made orthogonal by Löwdin's method, and our own script averages over energy, so counts and shares are approximate.", "A shell's centre is the mean energy of the middle 80% of its filled states, over all its element's atoms, and its marks are the means around their 10% and 90% points. Its count includes its share of the bonds, so a formally empty shell has one too.", "Energies are from the Fermi level, and states are counted down to −12 eV, or −17 for Y 4d. A shell may have gaps between its marks, so its centre is a mean and needn't be a level. Weight in a distant band can pull a mark far out, and the centre too.", "Densities of states are of both spins, and are converged to about 5%, except beside narrow peaks and in dips. Those at the Fermi level are averaged over about 0.1 eV, so beside a steep edge they take in its tail.", "The d shell of Y is wide enough to take in part of the neighbours' states, so its weight in the filled states and at the Fermi level can be too high.", "These states are calculated without spin–orbit coupling, which would split Au 5d."], "caution": "Some of these results are doubtful; see the notes after them.", "values": {"filled_shells": {"Y 4d": {"electrons_per_atom": 2.4, "centre_eV": -2.34, "lower_mark_eV": -5.7, "upper_mark_eV": -0.2}, "Au 5d": {"electrons_per_atom": 9.7, "centre_eV": -5.05, "lower_mark_eV": -5.9, "upper_mark_eV": -4.2}}, "states_at_the_fermi_level_per_eV_per_atom": 0.42, "mean_states_per_eV_per_atom_in_ranges_from_the_fermi_level": {"−1.5 to 0 eV": 0.42, "−0.3 to 0 eV": 0.51, "0 to 0.3 eV": 0.43, "0 to 1.5 eV": 0.38}, "shares_at_the_fermi_level_percent": {"Y 4d": 45, "Au 5d": 5, "the rest": 50}, "states_at_the_fermi_level_per_eV_per_atom_of_its_element": {"Y 4d": 0.94, "Au 5d": 0.052}}, "structure": {"cell": {"a": 5.138, "b": 4.822, "c": 9.118, "beta": 111.5}, "sites": [["Y", "2e", 0.1218, 0.25, 0.2921], ["Mg", "2e", 0.4097, 0.25, 1.0465], ["Mg", "2e", 0.3633, 0.25, 0.6753], ["Au", "2e", 0.8369, 0.25, 0.9273], ["Au", "2e", 0.7608, 0.25, 0.4853]], "relaxed_in": "r²SCAN", "starting_structure": "a calculated one from the Alexandria database"}, "ground_state": {"method": "r²SCAN", "program": "our DFT code", "energy_above_hull_meV_per_atom": 57, "magnetic_order": "none"}, "notes_on_the_results": {"notes": ["Within 1.5 eV of the Fermi level the density of states, per eV and atom and averaged over about 0.1 eV, is highest (0.55) at −0.30 eV. Within 1.5 eV of the Fermi level it is lowest (0.28) at +1.35 eV.", "The rest of the states lies in shells that aren't named, such as most elements' outer s, or in no orbital, as between the atoms. At the Fermi level it is so large that the named shells are a poor description. Most metals' empty p shells aren't projected on, so their neighbours' counts and shares take in part of that weight.", "The remaining notes are on the crystal's structure and ground state.", "The crystal's relaxation moved far from the starting structure."]}, "run_times": {"this_property": ["Our DFT code, r²SCAN single point with density of states (10 atoms, 280 k-points, 1,456-point k-mesh for the density of states): 29 s on 16 vCPUs (AMD EPYC)."]}}